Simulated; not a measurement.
{"formula": "La3Ga3Ge", "space_group": "Imm2", "property": "plasma frequency and Fermi velocity", "method": {"name": "r²SCAN", "program": "The DFT code and BoltzTraP2 26.3.1", "known_error": "In our tests on 28 metals, its plasma frequencies missed the measured ones by 13% in the median and were mostly too high, most of all in the magnets Fe and FeSn, at 1.7 and 2.6 times the measured."}, "notes": ["BoltzTraP2 interpolated the bands from 214 irreducible k-points. The sums over the Fermi surface are at 300 K, without spin–orbit coupling. The plasma frequency is Drude's, unscreened. All electrons are taken to have one mean free path λ, which isn't calculated. Correlations that make electrons heavier are left out.", "These are the figures of the magnetic order that is given, and can change much with that order."], "caution": "The crystal's structure or ground state is in some doubt; see the notes after the results.", "values": {"plasma_frequency_eV": 2.6, "rms_fermi_velocity_1e5_m_per_s": 3.34, "resistivity_times_mean_free_path_1e-16_ohm_m2": 26.0, "lowest_plasma_frequency_eV": 1.74, "highest_plasma_frequency_eV": 3.52, "resistivity_times_mean_free_path_along_best_axis_1e-16_ohm_m2": 14.2, "resistivity_times_mean_free_path_along_worst_axis_1e-16_ohm_m2": 60.4, "spin_polarisation_of_current_percent": 38}, "structure": {"cell": {"a": 4.229, "b": 4.523, "c": 19.145}, "sites": [["La", "2a", 0, 0, 0], ["La", "2a", 0, 0, 0.3702], ["La", "2b", 0, 0.5, 0.6825], ["Ga", "2a", 0, 0, 0.5438], ["Ga", "2a", 0, 0, 0.8221], ["Ga", "2b", 0, 0.5, 0.2508], ["Ge", "2b", 0, 0.5, 0.1207]], "relaxed_in": "r²SCAN", "starting_structure": "a calculated one from the Alexandria database"}, "ground_state": {"method": "r²SCAN", "program": "dft", "energy_above_hull_meV_per_atom": 58, "magnetic_order": "ferromagnetic", "kind_of_order_is_decided_in_this_method": false}, "notes_on_the_results": {"notes": ["The plasma frequency is 3.52 eV along a, 2.20 along b and 1.74 along c, with a root mean square of 2.60.", "The resistivity times λ is 14.2 × 10⁻¹⁶ Ω m² along a, 34.9 along b and 60.4 along c, with a harmonic mean of 26.0.", "The mean plasma frequency is 2.16 eV for the majority spin and 1.45 eV for the minority spin, which add in squares. In these sums the two spins have 0.40 and 0.21 states per eV and atom, with root-mean-square velocities of 3.44 and 3.14 × 10⁵ m/s. With one relaxation time, the current's spin polarisation is 38%, in favour of the majority spin.", "The remaining notes are on the crystal's structure and ground state.", "The magnetic order is undecided, since the lowest states are too close to rank with confidence. DFT often gives a metal weak moments that the real one lacks, so this one's may not be real."]}, "run_times": {"this_property": ["r²SCAN single point with band energies, 3 runs (7 atoms, 512 k-points, spin-polarised): from 75 s (bands at 82 k-points) to 2.1 min (bands at 214 k-points) on 16 vCPUs (Intel Xeon), summing to 4.9 min.", "BoltzTraP2, band interpolation and Boltzmann transport, 2 runs (7 atoms, 9 bands): 3 s (82 irreducible k-points) and 3 s (214 irreducible k-points) on 4 vCPUs (Intel Xeon).", "Together these used 78 vCPU-minutes."]}}